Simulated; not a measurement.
{"formula": "CdCr2O4", "space_group": "Fd-3m", "property": "Bader charges", "method": {"name": "r²SCAN+U (U = 1 eV on Cr), with Bader's analysis of the density", "program": "our DFT code", "known_error": "In our tests on over 100 crystals, our DFT code's and VASP's mean charges of an element differed by 0.01 e in the median, and by about 0.3 e at most, in perchlorates, where our DFT code's match a calculation with all the electrons."}, "notes": ["A Bader charge is not an oxidation state: in a salt it's usually smaller, and in an alloy it also counts how the atoms share the space.", "Our own script averages the atoms' charges, and gives any maximum of the density on a bond between two like atoms of a non-metal or metalloid to those atoms.", "The remaining notes are on the crystal's structure and ground state.", "In our tests on oxides, the gap in r²SCAN with a U missed measured ones by 0.5 eV on average, and was about as often too wide as too narrow.", "r²SCAN+U can choose the wrong magnetic order, or give one to a crystal that really has none."], "structure": {"origin_choice": 2, "cell": {"a": 8.625}, "sites": [["Cd", "8a", 0.125, 0.125, 0.125], ["Cr", "16d", 0.5, 0.5, 0.5], ["O", "32e", 0.2685, 0.2685, 0.2685]], "relaxed_in": "r²SCAN+U (U = 1 eV on Cr)", "starting_structure": "a measured one from the Crystallography Open Database"}, "values": {"mean_charges_e": {"Cd": 1.28, "Cr": 1.86, "O": -1.25}, "mean_basin_volumes_Å3": {"Cd": 16.2, "Cr": 8.0, "O": 12.0}}, "ground_state": {"method": "r²SCAN+U", "program": "our DFT code", "energy_above_hull_meV_per_atom": 0, "magnetic_order": "ferromagnetic"}, "run_times": {"this_property": ["Our DFT code, r²SCAN+U single point with Bader charges (14 atoms, 6×6×6 k-mesh, spin-polarised): 19 s on 4 vCPUs (AMD EPYC)."]}}